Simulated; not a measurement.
{"formula": "CuV(PO4)2", "space_group": "P2_1/m", "property": "dielectric response", "method": {"name": "r²SCAN finite displacements for the vibrations and the Born charges, by forces and Berry phases, and HSE06 perturbation theory for the electronic permittivity, at 0 K, in its magnetic order", "program": "dft", "known_error": "In our tests of this method on magnetic insulators in which HSE06 gave a value, most of them with a U, the electronic permittivity was typically 5% from the measured one (12 crystals, whose mean errors reached 10%), and the static one typically 7% (15, many measured at room temperature, whose mean errors reached 21%)."}, "notes": ["Perturbation theory here doesn't take r²SCAN with spin, so the electronic permittivity is HSE06's, on the same structure.", "The indices and the reflectance, at normal incidence, hold well below the gap and above the vibrations, and the polarisability is by Clausius and Mossotti's relation. A single permittivity is a mean over directions, and the single index and the reflectance follow from the mean electronic permittivity. The principal indices are listed lowest first, and the birefringence is their spread.", "Tensors have x along a and y in the plane of a and b, and a Born tensor is that of the atom at its site's listed position, with a row for each direction of the field. An element's sites are numbered in the structure's order.", "The listed frequencies are harmonic, at Γ and transverse, with each degenerate set given once. Stability away from Γ wasn't calculated.", "The remaining notes are on the crystal's structure and ground state.", "r²SCAN binds monovalent Cu in oxides too weakly against divalent Cu and the metal, by about 0.1 eV for each Cu atom in our test against measurement. So it makes Cu₂O unstable against CuO and Cu, though the real one is stable.", "r²SCAN can choose the wrong magnetic order, or give one to a crystal that really has none."], "caution": "Some of these results are doubtful; see the notes after them.", "structure": {"cell": {"a": 4.779, "b": 5.818, "c": 9.715, "beta": 92.8}, "sites": [["Cu", "2e", 0.1052, 0.25, 0.2132], ["V", "2e", 0.4352, 0.25, 0.7179], ["P", "2e", 0.5929, 0.25, 0.4105], ["P", "2e", 0.8855, 0.25, 0.9031], ["O", "2e", 0.1924, 0.25, 0.8678], ["O", "2e", 0.2777, 0.25, 0.3897], ["O", "2e", 0.6775, 0.25, 0.5645], ["O", "2e", 0.857, 0.25, 0.0564], ["O", "4f", 0.2838, 0.5518, 0.1711], ["O", "4f", 0.2773, 0.5344, 0.6596]], "relaxed_in": "r²SCAN", "starting_structure": "a calculated one from the Materials Project"}, "values": {"static_permittivity": 9.74, "electronic_permittivity": 3.68, "ionic_permittivity": 6.06, "refractive_index": 1.92, "principal_refractive_indices": [1.838, 1.929, 1.983], "birefringence": 0.145, "reflectance_below_the_gap": 0.099, "electronic_polarisability_Å3_per_formula_unit": 15.2, "static_permittivity_tensor": [[7.33, 0, -0.98], [0, 13.3, 0], [-0.98, 0, 8.59]], "electronic_permittivity_tensor": [[3.38, 0, 0.02], [0, 3.93, 0], [0.02, 0, 3.72]], "born_charges_e": [{"site": "Cu", "mean": 2.29, "tensor": [[1.93, 0, 0.17], [0, 2.63, 0], [0.48, 0, 2.3]]}, {"site": "V", "mean": 4.84, "tensor": [[4.03, 0, -0.62], [0, 5.51, 0], [-0.84, 0, 4.97]]}, {"site": "P1", "mean": 4.46, "tensor": [[2.82, 0, -0.15], [0, 6.1, 0], [0.76, 0, 4.47]]}, {"site": "P2", "mean": 4.23, "tensor": [[4.76, 0, 0.66], [0, 2.77, 0], [-0.76, 0, 5.17]]}, {"site": "O1", "mean": -2.18, "tensor": [[-3.4, 0, 1.52], [0, -0.82, 0], [1.72, 0, -2.32]]}, {"site": "O2", "mean": -1.5, "tensor": [[-1.65, 0, -0.44], [0, -1.28, 0], [-0.83, 0, -1.56]]}, {"site": "O3", "mean": -1.96, "tensor": [[-1.1, 0, 0.35], [0, -1.22, 0], [0.36, 0, -3.55]]}, {"site": "O4", "mean": -1.92, "tensor": [[-1.27, 0, -0.39], [0, -1.02, 0], [-0.11, 0, -3.48]]}, {"site": "O5", "mean": -1.87, "tensor": [[-1.87, -0.03, -0.7], [-0.25, -2.14, 0.11], [-0.55, 0, -1.6]]}, {"site": "O6", "mean": -2.26, "tensor": [[-1.2, 0.23, 0.15], [0.15, -4.19, 1.18], [0.16, 0.74, -1.39]]}], "infrared_active_frequencies_cm-1": [112, 112, 157, 180, 211, 223, 258, 279, 298, 309, 317, 333, 343, 376, 379, 409, 434, 505, 510, 541, 548, 573, 590, 643, 662, 838, 918, 931, 972, 1015, 1064, 1099, 1211], "permittivity_that_each_adds": [0.39, 0.09, 0.04, 0.11, 0.02, 0.52, 0.04, 0.04, 0.17, 0.06, 0.81, 0.49, 0.11, 0.88, 0.11, 0.13, 0.11, 0.14, 0.16, 0.12, 0.1, 0.07, 0.0, 0.14, 0.09, 0.49, 0.04, 0.04, 0.04, 0.26, 0.1, 0.11, 0.04], "other_optical_frequencies_cm-1": [68, 107, 110, 139, 147, 160, 192, 203, 212, 227, 261, 278, 284, 322, 346, 350, 368, 382, 401, 417, 493, 502, 553, 575, 585, 596, 647, 682, 844, 926, 930, 982, 993, 1039, 1100, 1144], "highest_polar_longitudinal_frequency_cm-1": 1266}, "ground_state": {"method": "r²SCAN", "program": "dft", "energy_above_hull_meV_per_atom": 35, "magnetic_order": "antiferromagnetic", "kind_of_order_is_decided_in_this_method": false}, "notes_on_the_results": {"notes": ["Of the 6.06 that the ions add to the mean permittivity, 0.88 comes from the vibration at 376 cm⁻¹ (kinetic energy 55% V and 40% O), 0.81 from that at 317 cm⁻¹ (60% O and 33% V) and 0.52 from that at 223 cm⁻¹ (77% O and 22% Cu). The lowest vibration that adds 0.1 or more is at 112 cm⁻¹ (75% Cu and 13% O), and adds 0.39. The polar vibrations' mean frequency, weighted by what each adds and taken over inverse squares, is 269 cm⁻¹.", "The lowest optical vibration's kinetic energy is 37% O, 36% Cu, 14% V and 13% P, and the highest one's 60% O and 40% P.", "Where the gap without exact exchange is narrow or closed, as it is here, HSE06's electronic permittivity can be far off.", "The structure's symmetry forbids piezoelectricity.", "For comparison, the crystal was relaxed again and calculated wholly in PBEsol, with a U of 7 eV on Cu and 2.4 eV on V. Its volume there is 0.7% larger. Its gap on the k-mesh is then 1.04 eV. That gives a mean electronic permittivity of 4.50 and a static one of 10.8, with the lowest vibration at 65 cm⁻¹. That relaxation, and any run in PBEsol with phonons or Berry phases, count in this record's times, but not in its values.", "The remaining notes are on the crystal's structure and ground state.", "The magnetic order is undecided, since the lowest states are too close to rank with confidence.", "Without a U, the gap in r²SCAN of a compound with moments on an open d shell can be several times too narrow."]}, "run_times": {"this_property": ["r²SCAN finite-difference Γ-point phonons with their ground state (48 atoms, 84 k-points, spin-polarised): 34 min on 16 vCPUs (AMD EPYC).", "r²SCAN single point with Berry-phase polarisation, 45 runs (48 atoms, 112 k-points, spin-polarised): 66 s to 5.5 min each on 16 vCPUs, summing to 97 min.", "HSE06 single point (48 atoms, 16 k-points, spin-polarised): 3.6 min on 16 vCPUs (Intel Xeon).", "HSE06 DFPT permittivity and Born charges with their ground state (48 atoms, 16 k-points, further k-points of its own for the field's response, spin-polarised): 41 min on 32 vCPUs (Intel Xeon).", "PBEsol+U single point, 3 runs (48 atoms, spin-polarised): from 9 s (16 k-points) to 26 s (84 k-points) on 16 vCPUs (AMD EPYC), summing to 45 s.", "PBEsol+U search for the lowest filling of the orbitals (48 atoms, 9 k-points, spin-polarised, light settings): 2.7 min on 4 vCPUs (AMD EPYC).", "PBEsol+U relaxation (48 atoms, 16 k-points, spin-polarised, 8 steps): 25 s on 16 vCPUs (AMD EPYC).", "PBEsol+U single point with band energies, 3 runs (48 atoms, 84 k-points, spin-polarised): from 33 s (bands at 38 k-points) to 45 s (bands at 73 k-points) on 16 vCPUs, summing to 1.9 min.", "PBEsol+U DFPT Γ-point phonons, permittivity and Born charges with their ground state (48 atoms, 40 k-points, further k-points of its own for the field's response, spin-polarised): 12 min on 16 vCPUs (Intel Xeon).", "Together these used 62 vCPU-hours."]}}